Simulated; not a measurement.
{"property": "adsorption energy beyond DFT", "adsorbate": "HfCl4", "adsorbate_name": "hafnium tetrachloride", "adsorbate_formula": "Cl4Hf", "surface": "dried amorphous SiO₂, with strained, exposed Si and 1.4 free OH per nm²", "series": ["Adsorption of compounds of Hf on dried amorphous SiO₂, with strained, exposed Si and 1.4 free OH per nm², changing the ligands", "Adsorption of the compounds MCl4 on dried amorphous SiO₂, with strained, exposed Si and 1.4 free OH per nm², changing the central atom M", "Adsorption of HfCl4 on amorphous SiO₂, changing how the surface is ended"], "definition": "The energy of the slab with one adsorbate, less those of the relaxed clean slab and the free adsorbate, so that a negative one means binding. It has no zero-point, thermal or spin–orbit term.", "slab": "The slab was cut from a glass that the learned potential PET-MAD-S 1.6 quenched from the melt, and that r²SCAN+rVV10 relaxed to zero stress. Its lower part is held, and the cut bonds there are capped with H or OH. That potential chose which silanols to condense, and annealed the top, and r²SCAN+rVV10 then chose among several forms. Its cell has 58 O, 29 Si and 8 H, and one adsorbate on one side, which is 0.69 per nm².", "structures": "A value beyond DFT is from single points on r²SCAN+rVV10's lattice and structures, and not at its own minimum. The structure with the adsorbate is the lowest found in which it stays whole, from poses that learned potentials proposed. Its Hf is bonded to 1 O of the surface. It accepts 1 hydrogen bond.", "methods": {"RPA": "Exact exchange and the RPA's correlation on PBEsol's orbitals, with PAW, cutoffs of 570 eV for the orbitals and 200 eV for the response, and the DFT code's own corrections for that cutoff and for the mesh. It takes the whole slab, without spin, in a cell 24 Å high, with the Γ point, and the free adsorbate in a box. rSE adds renormalised single excitations.", "the functionals": "Plane-wave PAW DFT, with a dipole correction and Gaussian smearing of 0.01 eV, extrapolated to none. r²SCAN+rVV10 relaxed the slabs at a cutoff of 570 eV with the Γ point. rev-vdW-DF2, RPBE-D3, HSE06-D3 and ωB97M-V are self-consistent single points on those structures, at 510 eV (570 for ωB97M-V). D3 is the dftd3 library's, with zero damping for RPBE and Becke–Johnson damping for HSE06. The free adsorbate is in a box, at Γ. The DFT code's cutoffs are the middle of a smooth edge, and its single points have its search for lower electronic states. The slab's runs have no spin, and that with the adsorbate was tested for a magnetic state."}, "known_errors": {"beyond DFT": "This sort of face and adsorbate is unchecked against measurements. Against 14 measured energies of small molecules on hydroxylated silica, RPA+rSE erred by 0.47 eV (88%) on average, nearly all by binding too strongly, which missed our marks; RPA erred by 0.36 eV (67%) on average, nearly all by binding too strongly, which missed our marks; r²SCAN+rVV10 erred by 0.51 eV (95%) in the same cases. All but one set a powder against the best site of one patch of glass, which is a hollow or a strained Si. rSE can overshoot in bonds to a metal with an empty d shell, as it did by 0.23 eV (29%) against 13 measurements on TiO₂. In 76 adsorptions on covalent faces, mostly weak ones (with a median of 0.4 eV), correcting a cluster to CCSD(T) moved RPA+rSE by 0.03 eV (6%) on average, and the RPA alone lay 0.09 eV (17%) from the result. In tests of convergence alone, a finer mesh or a higher response cutoff moved the RPA by 0.01 eV (1%) on average.", "the functionals": "Against 14 measured energies of small molecules on hydroxylated silica, r²SCAN+rVV10 failed our check. It missed them by 0.51 eV on average (95% of their mean), mostly binding too strongly, and changes between like cases by 0.30 eV (326%). The other methods' errors in the energies were 83% in rev-vdW-DF2, 78% in RPBE-D3, 101% in HSE06-D3 and 93% in ωB97M-V. All but one of those cases set a powder against the best site of a small patch of glass, which has deep hollows and strained Si. They leave out additions across a Si–O bond, by a rule made after the first results. On quartz, the one crystal, r²SCAN+rVV10's error was 5%. None of those adsorbates had Cl or Hf. In 76 adsorptions of molecules on silicon and, less often, its oxide and nitride, mostly weak ones, the mean differences from our values corrected to CCSD(T) were 8% (0.05 eV) for r²SCAN+rVV10, 10% for rev-vdW-DF2, 12% for ωB97M-V, 15% for RPBE-D3 and 17% for HSE06-D3. In 70 random cases, two searches that were at least as thorough as this one differed by over 0.05 eV in five (by up to 1.2 eV, or about 50%), and in a sixth only one of them found a minimum with the molecule whole. So a lower structure is missed in a few per cent or more. In 25 cases, 1.3 to 2 times the area moved the energy by 0.02 eV on average (1%), and 0.19 at most. In 27 cases on nine crystalline faces, a slab half as thick again moved it by 0.01 eV on average (1%) and 0.08 at most, but on rutile TiO₂(110) the thickness moved it by up to 0.3 eV (12%). "}, "notes": ["This is one patch of 1.5 nm² of one glass, whose sites differ from each other and from other patches'. It has strained small rings, and hollows about 5 Å deep. Its two silanols are a vicinal pair, with no hydrogen bond. One top Si is strongly flattened, and may be unusually reactive.", "The energies here count from a higher, metastable form.", "In r²SCAN+rVV10 the search also met a lower product of a reaction, so the whole adsorbate is at best metastable."], "adsorption_energy_eV": {"RPA+rSE": -1.22, "RPA": -1.02, "r²SCAN+rVV10": -1.23, "rev-vdW-DF2": -1.0, "RPBE-D3": -0.95, "HSE06-D3": -1.35, "ωB97M-V": -1.31}, "agreement": "All the methods agree on the sign.", "parts_of_RPA+rSE_eV": {"without_correlation": 0.07, "RPA_correlation": -1.09, "single_excitations": -0.2}, "structure": {"about": "In Å, from the slab's nearest atom, with z along the outward normal.", "cell_ang": [[12.048, 0.0, 0.0], [-0.184, 12.041, 0.0], [0.0, 0.0, 31.0]], "adsorbate": ["Hf -2.14 -0.31 0.78", "Cl -1.81 2.01 1.05", "Cl -4.39 -0.24 1.47", "Cl -2.47 -1.42 -1.24", "Cl -1.28 -1.69 2.43"], "nearest_atoms_of_the_slab": ["O 0.00 0.00 0.00", "H -6.42 -1.27 0.70", "H 0.24 0.93 0.12", "O -2.42 4.60 -0.74", "O -7.28 -1.41 0.30", "O 0.63 -2.44 -0.33", "O -3.17 0.53 -3.94", "O -5.48 -1.97 -2.92", "O -0.02 -3.63 -2.40", "O -7.17 1.20 -0.22", "O 0.81 -0.70 -2.46", "Si 1.06 -0.96 -0.87", "O -4.79 2.97 -0.73", "O -5.32 0.71 -1.89", "O -0.81 1.27 -3.07", "Si -3.65 3.84 -1.57", "Si 0.28 -3.97 -0.85", "Si -6.05 1.99 -1.17", "O -2.94 2.79 -2.58"]}, "run_times": ["the RPA on PBEsol's orbitals, in the DFT code, 2 runs (95 to 100 atoms): 83 to 96 s each on one H200.", "the RPA on PBEsol's orbitals, for the free adsorbate, in the DFT code (5 atoms): 23 s on one H100."]}